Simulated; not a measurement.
{"formula": "FeCoRh2", "space_group": "P4/mmm", "property": "plasma frequency and Fermi velocity", "method": {"name": "r²SCAN", "program": "The DFT code and BoltzTraP2 26.3.1", "known_error": "In our tests on 28 metals, its plasma frequencies missed the measured ones by 13% in the median and were mostly too high, most of all in the magnets Fe and FeSn, at 1.7 and 2.6 times the measured."}, "notes": ["BoltzTraP2 interpolated the bands from 336 irreducible k-points. The sums over the Fermi surface are at 300 K, without spin–orbit coupling. The plasma frequency is Drude's, unscreened. All electrons are taken to have one mean free path λ, which isn't calculated. Correlations that make electrons heavier are left out.", "These are the figures of the magnetic order that is given, and can change much with that order.", "The remaining notes are on the crystal's structure and ground state.", "r²SCAN puts the magnetic metals Cr, Fe and Co too low in energy beside many of their compounds, so one that has been made can seem unstable, most of all where that element is among its competing phases.", "r²SCAN can give a metal moments that are too large, or that the real one lacks, and can choose the wrong order."], "caution": "The crystal's structure or ground state is in some doubt; see the notes after the results.", "values": {"plasma_frequency_eV": 5.81, "rms_fermi_velocity_1e5_m_per_s": 5.51, "resistivity_times_mean_free_path_1e-16_ohm_m2": 9.98, "lowest_plasma_frequency_eV": 5.76, "highest_plasma_frequency_eV": 5.92, "resistivity_times_mean_free_path_along_best_axis_1e-16_ohm_m2": 9.01, "resistivity_times_mean_free_path_along_worst_axis_1e-16_ohm_m2": 10.5, "spin_polarisation_of_current_percent": 35}, "structure": {"cell": {"a": 4.203, "c": 2.984}, "sites": [["Fe", "1a", 0, 0, 0], ["Co", "1c", 0.5, 0.5, 0], ["Rh", "2e", 0, 0.5, 0.5]], "relaxed_in": "r²SCAN", "starting_structure": "a calculated one from the Open Quantum Materials Database"}, "ground_state": {"method": "r²SCAN", "program": "dft", "energy_above_hull_meV_per_atom": 14, "magnetic_order": "ferromagnetic"}, "notes_on_the_results": {"notes": ["The plasma frequency is 5.76 eV in the ab plane and 5.92 along c, with a root mean square of 5.81.", "The resistivity times λ is 10.5 × 10⁻¹⁶ Ω m² in the ab plane and 9.01 along c, with a harmonic mean of 9.98.", "The mean plasma frequency is 4.77 eV for the majority spin and 3.32 eV for the minority spin, which add in squares. In these sums the two spins have 0.08 and 0.48 states per eV and atom, with root-mean-square velocities of 11.9 and 3.40 × 10⁵ m/s. With one relaxation time, the current's spin polarisation is 35%, in favour of the majority spin.", "The remaining notes are on the crystal's structure and ground state.", "The crystal's relaxation moved far from the starting structure.", "The ground state leaves out spin–orbit coupling, which is strong on Rh, and can change or remove the moments, and with them the order and any gap."]}, "run_times": {"this_property": ["r²SCAN single point with band energies, 3 runs (4 atoms, 3,872 k-points, spin-polarised): from 10 s (bands at 150 k-points) to 16 s (bands at 320 k-points) on 16 vCPUs (AMD EPYC), summing to 40 s.", "BoltzTraP2, band interpolation and Boltzmann transport, 2 runs (4 atoms, 16 bands): 28 s (336 irreducible k-points) and 34 s (150 irreducible k-points) on 4 vCPUs (Intel Xeon).", "Together these used 15 vCPU-minutes."]}}